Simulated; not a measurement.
{"formula": "YRhIrGa2", "space_group": "I-4m2", "property": "optical response and colour of a metal", "method": {"name": "r²SCAN", "program": "dft", "known_error": "In our tests on 21 metals, its reflectance near 633 nm missed the measured one by 4 percentage points in the median, but by 19 to 28 in copper, TiN and AuAl₂, and in an earlier test by 38 in VN."}, "notes": ["The spectrum is that of independent particles, without local fields or spin–orbit coupling. The free electrons' damping isn't calculated, but taken as 0.1 eV. The transitions between bands are smeared by 0.1 eV, and their lifetimes, which would smooth peaks and dips, are left out.", "A reflectance is a flat surface's at normal incidence, and the colour is that of its mirror reflection in daylight. They and ε are means over polarisations. The film is free-standing and has that mean ε, and the sunlight is AM1.5G. The sphere is far smaller than the wavelength, and a value for a range is a mean over photon energy.", "The lowest plasmon is taken as the first energy at which ε₁ rises through zero with an ε₂ under 2, or under 5 if that zero is sharp. The strongest peak of energy loss can lie far higher. Over 8 eV ε₁ often grazes zero, so the plasmon can be many eV wide, and another zero could have counted. Its energy hasn't been tested against measurement."], "values": {"unscreened_plasma_energy_of_free_electrons_eV": 4.87, "least_unscreened_plasma_energy_over_polarisations_eV": 4.2, "polarisation_of_plasmon_and_onset": "along c", "lowest_plasmon_eV": 14.54, "interband_onset_eV": null, "reflectance_percent": {"450 nm": 48, "550 nm": 55, "633 nm": 52, "650 nm": 52}, "permittivity_at_633_nm": {"ε1": 0.58, "ε2": 18}, "interband_ε2": {"0.5 eV": 37, "0.75 eV": 19, "1 eV": 21, "1.25 eV": 22, "1.5 eV": 21, "2 eV": 17, "3 eV": 9.2, "5 eV": 8.1}, "colour_CIELAB": {"L*": 78, "a*": -4, "b*": 6, "C*": 7}, "sunlight_absorbed_by_an_opaque_piece_percent": 43, "daylight_through_a_10_nm_film_percent": 25, "width_of_hyperbolic_range_eV": 0.0, "absorption_of_a_small_sphere_in_water_um2_per_um3": {"400 to 700 nm": 20, "700 to 1350 nm": 6.3}, "mean_interband_ε2_from_800_to_2500_nm": 22}, "structure": {"cell": {"a": 4.227, "c": 9.888}, "sites": [["Y", "2a", 0, 0, 0], ["Rh", "2c", 0, 0.5, 0.25], ["Ir", "2d", 0, 0.5, 0.75], ["Ga", "4e", 0, 0, 0.3744]], "relaxed_in": "r²SCAN", "starting_structure": "a calculated one from the Alexandria database"}, "ground_state": {"method": "r²SCAN", "program": "dft", "energy_above_hull_meV_per_atom": 13, "magnetic_order": "none"}, "notes_on_the_results": {"notes": ["The free electrons' plasma energy is 4.87 eV (4.2 across c and 6.0 along c). The plasmon is given for light polarised along c, where the crystal conducts best. That polarisation's ε₁ first rises through zero at 2.69 eV, but with an ε₂ of 7.2 that is too damped to count as a plasmon. The lowest zero that is sharp, or has little loss, is the plasmon at 14.54 eV.", "Up to 8 eV, the mean ε₂ of the transitions between bands has a local peak of 9.0 at 4.2 eV. For light polarised along c, the ε₂ of the transitions between bands is already over 1 at 0.3 eV, the lowest energy that is looked at, so no onset is given. A clear window, in which it stays under 1 just above the plasmon, is looked for only where the plasmon lies under 5 eV.", "At 633 nm, by axis, ε is 2.8 + 20i across c and −3.9 + 13i along c. Depending on the polarisation, it reflects 52% across c and 54% along c, a contrast of 2 points.", "The absorption of a small sphere of it in water has no strong, clear peak between 0.5 and 5 eV, but rises to 57 μm² per μm³ by 5 eV. The sphere's plasmon needs ε₁ near −3.5 and a small ε₂.", "From 2.69 eV to 3.68 eV, ε₁ is negative for one polarisation and positive for another, and that is the widest of several such stretches. But to count as hyperbolic it has to be larger in size than ε₂ in both, and no such range is 0.05 eV wide. Within that stretch it comes nearest at 3.12 eV, where ε is −3.0 + 9.3i across c and 2.3 + 7.0i along c."]}, "run_times": {"this_property": ["r²SCAN single point with independent-particle optics (5 atoms, 600 k-points, 79 bands, k·p interpolation between the k-points): 35 s on 4 vCPUs (AMD EPYC)."]}}